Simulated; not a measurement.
{"reaction": "Ga(tBu)3 + H2O → Ga(tBu)2(OH) + isobutane", "what": "Exchange of tBu in tris(tert-butyl)gallium with H2O, in the gas", "ligands": {"tBu": "tert-butyl", "OH": "hydroxo"}, "about": "Each species is calculated as one uncharged molecule in vacuum, in its lowest form found, whatever its form in a real solid, liquid or vapour. Molecules are chosen to fill series, and some have never been made.", "series": ["Exchange of X in GaX3 with H2O, in the gas", "Exchange of tBu in Ga(tBu)3 with a co-reactant, in the gas"], "method": {"program": "The DFT code, in Gaussian basis sets, with all electrons and scalar relativity (X2C).", "structures": "Shapes, conformers and spins were searched with the learned potential OrbMol-v2. The lowest few of each spin were then relaxed in PBE0-D3(BJ), which also gave the harmonic vibrations. That used x2c-TZVPPall on C and H, and the energies' basis on other atoms.", "energies": "Single points on those structures, each with a search for lower electronic states, in x2c-TZVPPall (quadruple zeta from K on) with added diffuse functions, and with no counterpoise correction. Open shells are unrestricted, and so is a singlet where that lowers it. Each species has the spin that is lowest in ωB97M-V, which is the main method. ωB97M(2) is a double hybrid.", "CCSD(T)": "On restricted Hartree–Fock orbitals, in x2c-TZVPPall, plus MP2's change on going to x2c-QZVPPall with added diffuse functions. Hf to Hg instead have cc-pwCVTZ-PP and cc-pwCVQZ-PP, with core potentials. The valence is correlated, with any shells just under it, and the rest is frozen. It isn't extrapolated to a complete basis.", "thermal_terms": "An ideal gas at 1 bar, of rigid rotors with PBE0-D3(BJ)'s unscaled harmonic vibrations. The entropy of modes under about 100 cm⁻¹ is damped by Grimme's formula. Only one conformer counts, so entropies and free energies of floppy molecules are rough. All the methods share these terms, and the spin–orbit shift.", "charges_and_bond_orders": "Intrinsic charges and spin populations come from the DFT code's own form of intrinsic atomic orbitals, and bond orders are Wiberg–Mayer indices in similar orbitals.", "spin_orbit_coupling": "Only degenerate radicals' first-order lowering is counted, from their PBE0 orbitals, or for a free atom from the DFT code's built-in PBE atom."}, "check_against_measurements": "This reaction counts as unchecked, as the check had too few cases like it. On 30 measured exchange enthalpies (nearly all the mean, per ligand, of replacing all of a centre's halides, methyls or hydrides with HF or water), ωB97M-V is off by a mean of 5 kJ/mol (11%), and passes the marks that were set beforehand.", "check_of_the_search": "Of 139 random reactions that were searched again, with 2.5 times the effort and other random starts, 0 of 263 species and 2 of 32 saddles came out over 4 kJ/mol lower. The largest fall in a barrier was 41 kJ/mol (13%). The reaction enthalpies moved by a mean of 0.1 kJ/mol (0.04%). That leaves out 1 whose repeat hadn't ended.", "products_less_reactants": {"enthalpy_at_298_K_kJ_per_mol": {"ωB97M-V": -106.4, "PBE0-D3(BJ)": -104.8, "r²SCAN-D4": -117.1, "ωB97M(2)": -110.4, "CCSD(T)": -105.2}, "agreement": "The 5 values agree on its sign. They span 12 kJ/mol, or 12% of ωB97M-V's.", "its_parts_kJ_per_mol": {"ωB97M-V electronic energy": -109.3, "spin–orbit shift": 0.0, "PBE0-D3(BJ) zero-point energy": 6.6, "heating to 298 K": -3.7}, "PBE0-D3(BJ)_entropy_at_298_K_J_per_mol_K": 46, "ωB97M-V_Gibbs_energy_at_1_bar_kJ_per_mol": {"298 K": -120, "500 K": -129, "700 K": -138}, "D3(BJ)_dispersion's_part_of_PBE0's_value_kJ_per_mol": 19.9}, "barrier": {"path": "One step, in the reactant's spin, in which one molecule of the co-reactant binds to the centre, and passes a hydrogen to the leaving ligand's donor atom. No other mechanism was searched, and one may be faster. Any complex of the two reactants isn't calculated here. Where a Lewis acid meets a base such as NH3 or H2O, the barrier from their complex can be higher by 100 kJ/mol or more.", "search": "It's the lowest found in 32 tries with the learned potential OrbMol-v2, refined in PBE0-D3(BJ). Only the potential's own saddle, which lies close by, was followed downhill to both sides.", "check_against_measurements": "This kind of step is unchecked, as the check had no such case. A check on 9 measured activation energies (of β-hydride elimination from alkyls of B, Al and Ga, and of the decay of SiH4, Si2H6 and GeH4) missed its marks, as only 5 gave a saddle in PBE0. With ωB97M-V added for such saddles, 9 of the same cases give one, and ωB97M-V is off by a mean of 10 kJ/mol (6.3%), and most on Si2H6, whose saddle lies under its products. Its changes between like molecules are 83% off, and too few are clear for a verdict.", "from_the_separate_reactants_to_the_saddle_without_tunnelling": {"enthalpy_at_298_K_kJ_per_mol": {"ωB97M-V": 39.5, "PBE0-D3(BJ)": 33.3, "r²SCAN-D4": 20.0, "ωB97M(2)": 41.3, "CCSD(T)": 43.5}, "agreement": "The 5 values agree on its sign. They span 23 kJ/mol, or 59% of ωB97M-V's.", "its_parts_kJ_per_mol": {"ωB97M-V electronic energy": 45.4, "spin–orbit shift": 0.0, "PBE0-D3(BJ) zero-point energy": -0.1, "heating to 298 K": -5.8}, "PBE0-D3(BJ)_entropy_at_298_K_J_per_mol_K": -155, "ωB97M-V_Gibbs_energy_at_1_bar_kJ_per_mol": {"298 K": 86, "500 K": 117, "700 K": 148}, "D3(BJ)_dispersion's_part_of_PBE0's_value_kJ_per_mol": -13.6}, "saddle_in_PBE0-D3(BJ)": {"imaginary_wavenumber_cm⁻¹": 1327, "breaking": [{"bond": "O–H", "length_Å": 1.22, "order": 0.4}, {"bond": "Ga–C", "length_Å": 2.315, "order": 0.38}], "forming": [{"bond": "C–H", "length_Å": 1.453, "order": 0.33}, {"bond": "Ga–O", "length_Å": 2.027, "order": 0.43}], "moving_hydrogen's_intrinsic_charge_e": 0.31, "centre's_intrinsic_charge_e": 0.82, "atoms_Å": "Ga 0.000 0.000 0.000; C 0.128 -1.154 2.674; C 0.643 0.045 1.885; C 0.259 1.334 2.597; C 2.168 -0.020 1.798; H 0.553 -1.153 3.686; H -0.960 -1.141 2.780; H 0.405 -2.104 2.209; H 0.595 2.217 2.048; H -0.819 1.420 2.748; H 0.727 1.365 3.590; H 2.576 0.808 1.212; H 2.602 0.047 2.805; H 2.520 -0.954 1.357; C -1.042 -2.435 -1.271; C 0.169 -1.510 -1.308; C 1.407 -2.316 -0.914; C 0.370 -0.985 -2.724; H -1.956 -1.940 -1.602; H -1.223 -2.835 -0.270; H -0.879 -3.292 -1.937; H 1.549 -3.149 -1.615; H 2.318 -1.713 -0.939; H 1.319 -2.746 0.087; H -0.473 -0.387 -3.075; H 0.489 -1.823 -3.424; H 1.276 -0.377 -2.808; C -2.109 2.695 0.146; C -1.901 1.269 -0.369; C -2.478 1.163 -1.776; C -2.681 0.324 0.553; H -3.181 2.932 0.166; H -1.720 2.823 1.157; H -1.619 3.436 -0.490; H -3.531 1.475 -1.781; H -1.949 1.805 -2.486; H -2.442 0.142 -2.161; H -2.361 0.399 1.594; H -2.613 -0.726 0.253; H -3.747 0.589 0.525; O 0.684 1.712 -0.842; H -0.521 1.595 -0.691; H 0.903 1.623 -1.772"}}, "rates": {"method": "Transition-state theory for this one path, with no tunnelling or recrossing, for a free precursor molecule in 100 Pa of the co-reactant. It's capped where the step or its reverse would outrun the collisions of hard spheres 5 Å across. Where the two bind by over about 90 kJ/mol, most of the precursor can be held as their complex, and reacts more slowly than this. It's the forward rate alone, in the high-pressure limit, so a small molecule at a reactor's pressure can be far slower, and a surface far faster. The rates aren't checked against measurements, and an error of 10 kJ/mol changes one 8-fold at 300 °C. The methods share their entropies, whose error can be tenfold too, and isn't in the spread.", "200 °C": {"log10_of_the_rate_per_s": {"ωB97M-V": -2.5, "PBE0-D3(BJ)": -1.8, "r²SCAN-D4": -0.3, "ωB97M(2)": -2.7, "CCSD(T)": -2.9}, "spread_across_methods_in_powers_of_ten": 2.6, "in_ωB97M-V": {"set_by": "the saddle", "ΔH_kJ_per_mol": 40, "log10_of_the_prefactor_of_exp(−ΔH/RT)_per_s": 1.9}}, "300 °C": {"log10_of_the_rate_per_s": {"ωB97M-V": -1.6, "PBE0-D3(BJ)": -1.1, "r²SCAN-D4": 0.1, "ωB97M(2)": -1.8, "CCSD(T)": -2.0}, "spread_across_methods_in_powers_of_ten": 2.1, "in_ωB97M-V": {"set_by": "the saddle", "ΔH_kJ_per_mol": 40, "log10_of_the_prefactor_of_exp(−ΔH/RT)_per_s": 2.0}}, "400 °C": {"log10_of_the_rate_per_s": {"ωB97M-V": -1.0, "PBE0-D3(BJ)": -0.5, "r²SCAN-D4": 0.5, "ωB97M(2)": -1.2, "CCSD(T)": -1.3}, "spread_across_methods_in_powers_of_ten": 1.8, "in_ωB97M-V": {"set_by": "the saddle", "ΔH_kJ_per_mol": 41, "log10_of_the_prefactor_of_exp(−ΔH/RT)_per_s": 2.1}}}, "species": [{"species": "Ga(tBu)3", "name": "tris(tert-butyl)gallium", "formula": "C12H27Ga", "spin": "singlet", "starts_relaxed": {"by the learned potential": 32, "by DFT, until clearly higher": 2}, "in_PBE0-D3(BJ)": {"bonds_to_the_centre": [{"ligand": "tBu", "count": 3, "distances_Å": {"Ga–C": 2.016}, "bond_order": 0.81, "relaxed_force_constant_N_per_m": 185, "ligand's_intrinsic_charge_e": -0.25}], "angles_degrees": {"C–Ga–C": [120]}, "centre's_charge_e": {"intrinsic": 0.76, "Bader": 1.24}, "dipole_moment_D": 0.1, "highest_filled_level_eV": -6.3, "orbital_gap_eV": 5.49, "zero_point_energy_kJ_per_mol": 951.9, "entropy_at_298_K_J_per_mol_K": 569, "strongest_harmonic_infrared_bands_[cm⁻¹,km/mol]": [[2995, 606], [3069, 145], [3079, 127], [3102, 68], [3117, 74]], "atoms_Å": "Ga 0.000 0.000 0.000; C 0.503 -1.222 2.508; C 0.901 0.075 1.802; C 0.462 1.251 2.665; C 2.419 0.127 1.663; H 0.977 -1.274 3.498; H -0.578 -1.290 2.669; H 0.814 -2.112 1.956; H 0.759 2.210 2.235; H -0.618 1.277 2.823; H 0.932 1.182 3.656; H 2.754 1.038 1.157; H 2.887 0.124 2.658; H 2.819 -0.725 1.114; C -0.596 -2.459 -1.276; C 0.531 -1.425 -1.323; C 1.842 -2.122 -0.985; C 0.639 -0.862 -2.736; H -1.567 -2.032 -1.538; H -0.690 -2.923 -0.290; H -0.396 -3.269 -1.992; H 2.027 -2.935 -1.701; H 2.695 -1.442 -1.044; H 1.838 -2.566 0.012; H -0.291 -0.409 -3.079; H 0.889 -1.668 -3.441; H 1.429 -0.111 -2.819; C -1.399 2.582 -0.014; C -1.646 1.112 -0.340; C -2.170 1.021 -1.767; C -2.713 0.557 0.606; H -2.321 3.159 -0.166; H -1.087 2.734 1.019; H -0.636 3.022 -0.663; H -3.107 1.588 -1.857; H -1.469 1.445 -2.490; H -2.385 -0.005 -2.072; H -2.414 0.617 1.655; H -2.955 -0.488 0.387; H -3.645 1.129 0.503"}}, {"species": "H2O", "name": "water", "formula": "H2O", "smiles": "O", "spin": "singlet"}, {"species": "Ga(tBu)2(OH)", "name": "bis(tert-butyl)(hydroxo)gallium", "formula": "C8H19GaO", "spin": "singlet", "starts_relaxed": {"by the learned potential": 32, "by DFT, until clearly higher": 3}, "in_PBE0-D3(BJ)": {"bonds_to_the_centre": [{"ligand": "tBu", "count": 1, "distances_Å": {"Ga–C": 1.992}, "bond_order": 0.78, "relaxed_force_constant_N_per_m": 201, "ligand's_intrinsic_charge_e": -0.25}, {"ligand": "tBu", "count": 1, "distances_Å": {"Ga–C": 1.982}, "bond_order": 0.81, "relaxed_force_constant_N_per_m": 210, "ligand's_intrinsic_charge_e": -0.23}, {"ligand": "OH", "count": 1, "distances_Å": {"Ga–O": 1.801}, "bond_order": 0.89, "relaxed_force_constant_N_per_m": 329, "ligand's_intrinsic_charge_e": -0.44}], "angles_degrees": {"C–Ga–C": [132], "C–Ga–O": [111, 118]}, "centre's_charge_e": {"intrinsic": 0.92, "Bader": 1.41}, "dipole_moment_D": 1.82, "highest_filled_level_eV": -6.52, "orbital_gap_eV": 6.05, "zero_point_energy_kJ_per_mol": 669.8, "entropy_at_298_K_J_per_mol_K": 510, "strongest_harmonic_infrared_bands_[cm⁻¹,km/mol]": [[654, 106], [804, 137], [3002, 324], [3075, 169], [3105, 113]], "atoms_Å": "Ga 0.000 0.000 0.000; C 0.791 1.837 -2.068; C -0.302 1.687 -1.014; C -1.667 1.665 -1.689; C -0.229 2.860 -0.040; H 0.775 1.024 -2.799; H 0.653 2.774 -2.624; H 1.789 1.868 -1.624; H -1.757 0.843 -2.404; H -2.481 1.572 -0.965; H -1.833 2.598 -2.244; H 0.740 2.916 0.464; H -1.004 2.807 0.730; H -0.370 3.807 -0.577; C 2.762 0.223 0.901; C 1.506 -0.604 1.138; C 1.055 -0.447 2.590; C 1.789 -2.075 0.854; H 3.568 -0.113 1.567; H 3.130 0.129 -0.124; H 2.602 1.286 1.101; H 0.852 0.596 2.850; H 0.156 -1.031 2.802; H 1.844 -0.800 3.267; H 2.565 -2.447 1.536; H 2.151 -2.234 -0.165; H 0.898 -2.692 0.990; O -1.318 -1.228 -0.012; H -2.090 -0.972 -0.517"}}, {"species": "isobutane", "name": "isobutane", "formula": "C4H10", "smiles": "CC(C)C", "spin": "singlet"}], "run_times": ["search over shapes, conformers and spins, with the learned potential OrbMol-v2, 4 runs (3 to 40 atoms): 13 to 308 s each on 4 vCPUs (AMD EPYC).", "PBE0-D3(BJ) relaxations and vibrations, in the DFT code, 2 runs (29 to 40 atoms): 286 to 389 s each on 16 vCPUs (AMD EPYC).", "single points in four functionals, with PBE0's charges and bond orders, in the DFT code, 3 runs (29 to 43 atoms): 124 to 299 s each on 16 vCPUs (AMD EPYC).", "PBE0-D3(BJ) relaxations and vibrations, in the DFT code, 2 runs (3 to 14 atoms): 7 to 44 s each on 4 vCPUs (AMD EPYC).", "single points in four functionals, with PBE0's charges and bond orders, in the DFT code, 2 runs (3 to 14 atoms): 13 to 52 s each on 4 vCPUs (AMD EPYC).", "CCSD(T) in a triple-zeta basis, and MP2 in a quadruple-zeta one, in the DFT code, 3 runs (29 to 43 atoms): 35 to 138 s each on one H200.", "CCSD(T) in a triple-zeta basis, and MP2 in a quadruple-zeta one, in the DFT code (3 atoms): 3 s on 4 vCPUs (AMD EPYC).", "CCSD(T) in a triple-zeta basis, and MP2 in a quadruple-zeta one, in the DFT code (14 atoms): 26 s on 16 vCPUs (AMD EPYC).", "search for the saddle point, with the learned potential OrbMol-v2 (43 atoms): 1,709 s on 4 vCPUs (AMD EPYC).", "PBE0-D3(BJ) saddle search and vibrations, in the DFT code (43 atoms): 390 s on 16 vCPUs (AMD EPYC)."]}